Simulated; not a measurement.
{"step": "CH3CHC(O)CHCHCHC* → CH3CHC(O)CCHCHC* + H*", "face": "Ir(111)", "about": "Part of a network of reactions for the thermal atomic layer deposition of Ir on itself. The slab was cut from the crystal at rev-vdW-DF2's lattice (a = 3.859 Å), and is 11.1 Å thick, with its lowest 67% of atoms held. In rev-vdW-DF2's tests of this slab with Cl, CO and an adatom, a finer k-mesh than the energies' moved an energy of adsorption by up to 0.02 eV (1.0%), a wider cell (where the site was the same) by 0.05 eV (2.3%), and more held layers by 0.06 eV (2.9%), where the percentages are of those energies' mean size.", "method": "Plane-wave PAW DFT in our DFT code. rev-vdW-DF2 made the structures and vibrations, from starts that learned potentials proposed, and r²SCAN+rVV10, optB88-vdW and RPBE are single points on those structures. optB88-vdW is close kin to rev-vdW-DF2, so their agreement shows little, and RPBE has no dispersion, so it binds large fragments too weakly. A star marks what is adsorbed. Each fragment is alone in its cell on a clean face, where a film that grows is crowded and rough. Energies are electronic, with no zero-point energy unless they say so. The slab is Ir96, with its lowest 64 atoms held, in a cell of 1.03 nm² by 27.5 Å, with a dipole correction. Its k-mesh is 2×2 shifted for structures and 3×3 shifted for energies, which are extrapolated from a Gaussian smearing of 0.2 eV. Each energy had a search for lower electronic states. rev-vdW-DF2's also tested for a magnet, and the other methods have spin only where it found one. Wavenumbers are with the slab held still, so by the reduced mass the stretch of a bond to one of its atoms is too low, by up to about half where that atom is much the lighter. Reactants and products are each at their lowest found, and apart, from runs that aren't among those timed here. Atoms count as bonded within 1.22 times the sum of their covalent radii plus 0.1 Å, and hollows of different stacking aren't told apart.", "search": "The learned potential PET-MAD began 18 scans and 40 guesses with the bonds half made, and refined the lowest, which it also tried at 24 other places. Another learned potential climbed from 32 copies of the lowest tops. DFT tried 4 of the lowest paths, and a lower one may exist. Moves between sites and conformers are taken to be faster than the step. One calculator jumped between all these structures, which is the likely cause of any warning on its trajectory's energy.", "known_errors": ["Against 15 barriers of small molecules on Ru, Rh, Ir and NiAl, derived from measurements (three are those of functionals that match molecular beams, one of them RPBE), the mean absolute error was 0.41 eV (46% of the mean size) in rev-vdW-DF2, 0.50 (55%) in r²SCAN+rVV10, 0.35 (39%) in optB88-vdW and 0.16 (18%) in RPBE. On average rev-vdW-DF2 put the 7 from the gas 0.56 eV (77%) too low, the 5 splittings on the surface 0.29 eV (31%) too low and the 3 recombinations 0.28 eV (22%) too high. In rev-vdW-DF2, 29 differences between them of over 0.2 eV (0.87 on average) were 58% off, and 86% had the right sign. So rev-vdW-DF2 missed our pass mark (0.2 eV and 25%, with differences under 50% off and 85% right in sign). RPBE met it. Trends between faces are barely tested. No measured case had a halogen, a precursor or a large ligand, or was on Mo or a silicide.", "A random 162 steps were searched again on PET-MAD alone, about three times as hard and from another seed. In rev-vdW-DF2 its top was over 0.1 eV lower (about 14% of a typical barrier) in 24, and that much higher in 11. Only 10 of the lower ones were converged saddles that lead to the products, and those were at most 0.5 eV lower.", "As a test of the program alone, VASP made r²SCAN+rVV10 single points on the same structures for 1099 steps of smaller fragments without spin. Its barriers differed from our DFT code's by a mean 0.004 eV (0.6% of their mean size), and by at most 0.03."], "outcome": "The top is a saddle that was converged on DFT's forces, with a negative curvature along its mode. DFT relaxations from its two sides gave the structures before and after it. Those could stop at 0.05 eV/Å, so either may be a shelf and no true minimum.", "top_above_the_reactants_eV": {"rev-vdW-DF2": 0.78, "r²SCAN+rVV10": 0.9, "optB88-vdW": 0.87, "RPBE": 0.66, "range": "0.24 eV, 30% of their mean size (0.12 eV without RPBE)"}, "reaction_energy_eV": {"rev-vdW-DF2": 0.22, "r²SCAN+rVV10": 0.23, "optB88-vdW": 0.19, "RPBE": 0.12, "range": "0.11 eV, 58% of their mean size (0.04 eV without RPBE)", "signs": "agree"}, "rates": {"about": "By transition-state theory, at kT/h over the highest in free energy of the top and the two sides, with no tunnelling, diffusion or count of equivalent paths. Where two fragments meet, a constant is per site, and is to be multiplied by both coverages. The adsorbate's atoms vibrate harmonically on a rigid slab, with imaginary modes and those under 50 cm⁻¹ raised to that, which understates the entropy of what is loosely bound.", "°C": [200, 300, 400], "forward": {"rev-vdW-DF2_zero_point_change_to_the_top_eV": -0.16, "rev-vdW-DF2_prefactor_over_the_top_at_300_°C_per_s": "1.2e+13", "log10_rate_constant_per_s": {"rev-vdW-DF2": [6.4, 7.6, 8.5], "r²SCAN+rVV10": [5.1, 6.6, 7.6], "optB88-vdW": [5.5, 6.9, 7.8], "RPBE": [7.7, 8.7, 9.4], "range": [2.6, 2.1, 1.8], "range_without_RPBE": [1.3, 1.0, 0.9]}}, "backward": {"rev-vdW-DF2_zero_point_change_to_the_top_eV": -0.02, "rev-vdW-DF2_prefactor_over_the_top_at_300_°C_per_s": "5.9e+12", "log10_rate_constant_per_s": {"rev-vdW-DF2": [7.1, 8.1, 8.8], "r²SCAN+rVV10": [5.9, 7.1, 7.9], "optB88-vdW": [5.8, 7.0, 7.9], "RPBE": [7.4, 8.3, 9.0], "range": [1.6, 1.3, 1.1], "range_without_RPBE": [1.3, 1.1, 0.9]}}}, "in_rev-vdW-DF2": {"apart": {"CH3CHC(O)CHCHCHC*": "C to 3 Ir; C to 1 Ir (×4); O to 1 Ir", "CH3CHC(O)CCHCHC*": "C to 3 Ir; C to 1 Ir (×3); O to 1 Ir", "H*": "H to 1 Ir"}, "along_the_path": {"before": {"eV_against_the_top_on_the_structures_mesh": -0.15, "parting_C6–H7_Å": 1.17, "bonded": "C to 3 Ir; C to 1 Ir (×3); C to 2 Ir; H to 1 Ir"}, "top": {"eV_against_the_top_on_the_structures_mesh": 0.0, "parting_C6–H7_Å": 1.49, "bonded": "C to 3 Ir; C to 1 Ir (×3); C to 2 Ir; H to 1 Ir"}, "after": {"eV_against_the_top_on_the_structures_mesh": -0.41, "parting_C6–H7_Å": 2.84, "bonded": "C to 3 Ir; C to 1 Ir (×3); C to 2 Ir; H to 2 Ir"}}, "at_the_top": {"bonds_to_the_slab_Å": {"C1–Ir(s)": [1.99, 2.03, 2.06], "C2–Ir(s)": [2.28], "C4–Ir(s)": [2.17], "C6–Ir(s)": [2.1, 2.18], "H7–Ir(s)": [1.67], "C10–Ir(s)": [2.15]}, "own_bonds_Å": {"C1–C2": 1.43, "C2–C4": 1.5, "C4–C6": 1.5, "C6–C8": 1.52, "C8–O9": 1.22, "C8–C10": 1.51, "C10–C12": 1.52}, "bader_charge_e": -0.65, "bader_charges_e": {"C1": -0.38, "C2": -0.03, "C4": -0.06, "C6": -0.22, "C8": 0.96, "O9": -1.08, "C10": -0.11, "C12": 0.03}, "work_function_eV": {"clean": 5.75, "with_it": 5.35}, "d_band_centre_of_the_bonded_atoms_when_clean_eV": -2.13, "largest_move_of_a_slab_atom_Å": 0.15, "wavenumbers_cm-1": "748i 76 100 152 211 239 255 285 316 376 394 427 451 517 535 552 627 641 695 725 804 815 898 914 931 952 1013 1030 1078 1109 1142 1215 1260 1297 1346 1416 1420 1640 1899 2889 2925 2984 2998 3004 3072", "structure_Å": "C1 0.00 0.00 1.26; C2 1.15 0.08 2.11; H3 1.37 -0.63 2.91; C4 1.84 1.41 2.06; H5 2.56 1.61 2.86; C6 0.83 2.48 1.72; H7 1.52 3.81 1.81; C8 -0.36 2.76 2.63; O9 -0.58 2.01 3.57; C10 -1.22 3.94 2.26; H11 -0.61 4.85 2.42; C12 -2.50 4.01 3.07; H13 -3.15 3.15 2.88; H14 -3.05 4.93 2.84; H15 -2.26 4.01 4.15; Ir(s) 1.43 -0.86 0.05; Ir(s) -0.09 1.62 0.04; Ir(s) -1.40 -0.85 0.13; Ir(s) 2.78 1.49 0.10; Ir(s) 1.38 3.89 0.15; Ir(s) -1.44 3.93 0.12"}}, "run_times": ["a search for a fragment's poses with the learned potential PET-MAD (111 atoms): 1,036 s on 16 vCPUs (AMD EPYC).", "a search for a step's saddles with the learned potential PET-MAD (111 atoms): 662 s on 16 vCPUs (AMD EPYC).", "rev-vdW-DF2 search for a saddle and its ends in our DFT code, with the learned potential PET-MAD choosing the steps, 2 runs (111 atoms): 921 to 1,888 s each on 16 vCPUs (AMD EPYC).", "rev-vdW-DF2 relaxation of a slab in our DFT code (96 atoms): 58 s on 16 vCPUs (AMD EPYC).", "rev-vdW-DF2 single point on a slab in our DFT code, with a search for lower electronic states, 3 runs (96 to 111 atoms): 30 to 527 s each on 16 vCPUs (AMD EPYC).", "r²SCAN+rVV10 single point on a slab in our DFT code, with a search for lower electronic states, 2 runs (96 to 111 atoms): 206 to 312 s each on 16 vCPUs (AMD EPYC).", "optB88-vdW single point on a slab in our DFT code, with a search for lower electronic states, 2 runs (96 to 111 atoms): 52 to 118 s each on 16 vCPUs (AMD EPYC).", "RPBE single point on a slab in our DFT code, with a search for lower electronic states, 2 runs (96 to 111 atoms): 39 to 115 s each on 16 vCPUs (AMD EPYC).", "searches for saddles and their ends with a learned potential, and not DFT (111 atoms): 18 s on one shared H100.", "rev-vdW-DF2 force constants of an adsorbate by finite differences in our DFT code, 3 runs (111 atoms): 973 to 1,034 s each on 16 vCPUs (AMD EPYC)."]}